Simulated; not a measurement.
{"formula": "Sr2Ni3GaGe4", "space_group": "P-4m2", "property": "plasma frequency and Fermi velocity", "method": {"name": "r²SCAN", "program": "The DFT code and BoltzTraP2 26.3.1", "known_error": "In our tests on 28 metals, its plasma frequencies missed the measured ones by 13% in the median and were mostly too high, most of all in the magnets Fe and FeSn, at 1.7 and 2.6 times the measured."}, "notes": ["BoltzTraP2 interpolated the bands from 288 irreducible k-points. The sums over the Fermi surface are at 300 K, without spin–orbit coupling. The plasma frequency is Drude's, unscreened. All electrons are taken to have one mean free path λ, which isn't calculated. Correlations that make electrons heavier are left out."], "structure": {"cell": {"a": 4.192, "c": 10.161}, "sites": [["Sr", "2g", 0, 0.5, 0.2557], ["Ni", "1a", 0, 0, 0], ["Ni", "2g", 0, 0.5, 0.6168], ["Ga", "1b", 0.5, 0.5, 0], ["Ge", "1c", 0.5, 0.5, 0.5], ["Ge", "1d", 0, 0, 0.5], ["Ge", "2g", 0, 0.5, 0.8574]], "relaxed_in": "r²SCAN", "starting_structure": "a calculated one from the Alexandria database"}, "values": {"plasma_frequency_eV": 4.57, "rms_fermi_velocity_1e5_m_per_s": 5.91, "resistivity_times_mean_free_path_1e-16_ohm_m2": 14.3, "lowest_plasma_frequency_eV": 3.32, "highest_plasma_frequency_eV": 5.08, "resistivity_times_mean_free_path_along_best_axis_1e-16_ohm_m2": 11.7, "resistivity_times_mean_free_path_along_worst_axis_1e-16_ohm_m2": 25.5}, "ground_state": {"method": "r²SCAN", "program": "dft", "energy_above_hull_meV_per_atom": 47, "magnetic_order": "none"}, "notes_on_the_results": {"notes": ["The plasma frequency is 5.08 eV in the ab plane and 3.32 along c, with a root mean square of 4.57. On their own k-mesh, these sums have 0.41 states per eV and atom at the Fermi level.", "The resistivity times λ is 11.7 × 10⁻¹⁶ Ω m² in the ab plane and 25.5 along c, with a harmonic mean of 14.3."]}, "run_times": {"this_property": ["r²SCAN single point with band energies (10 atoms, 256 k-points, bands at 50 k-points): 31 s on 4 vCPUs (AMD EPYC).", "r²SCAN single point with band energies, 4 runs (10 atoms, 256 k-points): from 14 s (bands at 126 k-points) to 28 s (bands at 320 k-points) on 16 vCPUs (AMD EPYC), summing to 87 s.", "BoltzTraP2, band interpolation and Boltzmann transport, 3 runs (10 atoms, 6 bands): from 3 s (50 irreducible k-points) to 4 s (288 irreducible k-points) on 4 vCPUs (Intel Xeon), summing to 11 s.", "Together these used 26 vCPU-minutes."]}}